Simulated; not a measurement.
{"material": "HfO2 with Sr on 3.12% of the cation sites and Ta on 6.25% of the cation sites, stress-free", "wanted": "its permittivity, stiffness and piezoelectric constants", "series": ["Fluorite oxides with 1 Sr on cation sites and 2 Ta on cation sites, in a cell of 32 formula units, stress-free: the host changes", "HfO2 with 1 X on cation sites and 2 Ta on cation sites, in a cell of 32 formula units, stress-free: the element X changes", "HfO2 with n Sr on cation sites and 2n Ta on cation sites, in a cell of 32 formula units, stress-free: the number n changes"], "method": "Plane-wave PAW DFT in our DFT code, at 0 K, in a neutral periodic cell of 32 formula units, Hf29Ta2SrO64, with a smooth cutoff centred at 570 eV (510 in HSE06). Structures were searched with the learned potential PET-MAD, and relaxed on the forces of r²SCAN+rVV10. The cations are in one fixed quasi-random arrangement. The search for the tetragonal phase leans against forms in which Hf and Zr lose their eighth bond, so such a form can lie lower. The cell's edges are relaxed and its angles held, but for the monoclinic one. Values in r²SCAN, PBEsol, LDA and HSE06 are each relaxed again in that functional, on its own lattice. Gaps are between the last filled and the first empty level on four k-points that include Γ, after a search for lower electronic states. Optical permittivities and Born charges are by perturbation theory, on k-points that our DFT code refines. The ions' harmonic response, the stiffness and the Berry phases are by finite differences on the k-point (¼, ¼, ¼), and in HSE06 on those four points.", "definitions": "Permittivities are relative and at fixed strain, stiffnesses are at fixed field, and piezoelectric constants are the proper ones. All are those of one domain, with no part from moving walls, hopping defects or a change of phase. Axes 1, 2 and 3 are x, y and z, which lie along or near each cell's a, b and c. In the polar phase a is the long axis, and c points along the polarisation as counted from the fluorite structure. The tetragonal phase has a cell like the fluorite's, and its fourfold axis is that of its largest shift, which is usually a. d33f is along c, with the plane across it clamped. A mean is a third of the trace. The effective polar frequency is that at which one vibration with all the Born charges' strength would give the ions' part of the permittivity. The shifts are means along axis 3, for a field or a strain along it, and linearity is tested only there. Coordinations are Hoppe's effective ones.", "known_errors": ["Mean errors of r²SCAN+rVV10 against measurements at room temperature, with marks that were set beforehand: monoclinic and polar fluorites' static permittivity, 17% on 4 values (mark 25%); bulk yttria-stabilised zirconia's static permittivity, 21% on 4 values (mark 20%) and 44% on 1 change with doping, which misses; doped tetragonal and cubic films' static permittivity, 41% on 6 values (mark 25%), which misses; yttria-stabilised zirconia's optical permittivity, 9% on 1 value (mark 10%).", "For HfO2 and its alloys alone, the sizes were off by these amounts: static permittivity −31 to +145% (8 values).", "For ZrO2 and its alloys alone, the sizes were off by these amounts: static permittivity −11 to +27% (6 values); optical permittivity +9% (1 value).", "Laboratories differ by up to about half on these permittivities. Stiffnesses, piezoelectric constants, strained films and uncompensated vacancies weren't checked against measurements.", "Against denser k-meshes, in one or two doped cells, the semilocal permittivities, stiffnesses and e33 moved by 0.2% at most, and the shears' e by under 2%, but the one k-point splits tetragonal HfO2's two equal principal values by up to 6%.", "In 16 polar cells VASP, along our DFT code's patterns of shifts, differed on average by 2.9% in the ions' part of ε33, 3.7% in e33 and 0.6% in C33.", "In 3 doped hafnias, the standard deviation between two or three quasi-random arrangements was 0 to 2% in the monoclinic phase's mean static permittivity, 1 to 5% in the polar one's, 18 to 39% in the tetragonal one's and 7 to 43% in e33.", "In 5 doped zirconias, the standard deviation between two or three quasi-random arrangements was 0 to 1% in the monoclinic phase's mean static permittivity, 1 to 10% in the polar one's, 2 to 7% in the tetragonal one's and 3 to 32% in e33."], "doubts": ["Some of these results are doubtful; see the notes after them."], "phases": {"polar orthorhombic (Pca2₁)": {"mean_static_permittivity": {"r²SCAN+rVV10": 21.8, "r²SCAN": 22.6, "PBEsol": 23.2, "LDA": 21.8, "HSE06": 21.8}, "static_permittivity_11_22_33": {"r²SCAN+rVV10": [19.5, 24.0, 21.9], "r²SCAN": [20.1, 25.1, 22.8], "PBEsol": [20.8, 25.9, 22.8], "LDA": [19.7, 24.4, 21.4], "HSE06": [19.2, 24.0, 22.2]}, "mean_optical_permittivity": {"r²SCAN+rVV10": 4.77, "r²SCAN": 4.74, "PBEsol": 5.18, "LDA": 5.2, "HSE06": 4.44}, "e33_C_per_m2": {"r²SCAN+rVV10": -1.41, "r²SCAN": -1.29, "PBEsol": -1.33, "LDA": -1.48, "HSE06": -1.31}, "e31_C_per_m2": {"r²SCAN+rVV10": -1.7, "r²SCAN": -2.02, "PBEsol": -1.66, "LDA": -1.36, "HSE06": -2.07}, "e32_C_per_m2": {"r²SCAN+rVV10": -1.46, "r²SCAN": -1.48, "PBEsol": -1.4, "LDA": -1.36, "HSE06": -1.43}, "e15_C_per_m2": {"r²SCAN+rVV10": -0.22, "r²SCAN": -0.28, "PBEsol": -0.21, "LDA": -0.14, "HSE06": -0.3}, "e24_C_per_m2": {"r²SCAN+rVV10": 0.69, "r²SCAN": 0.68, "PBEsol": 0.73, "LDA": 0.75, "HSE06": 0.59}, "d33_pm_per_V": {"r²SCAN+rVV10": -2.1, "r²SCAN": -1.6, "PBEsol": -2.0, "LDA": -2.6, "HSE06": -1.6}, "d31_pm_per_V": {"r²SCAN+rVV10": -3.0, "r²SCAN": -4.5, "PBEsol": -3.1, "LDA": -1.7, "HSE06": -4.8}, "d32_pm_per_V": {"r²SCAN+rVV10": -1.8, "r²SCAN": -1.6, "PBEsol": -1.8, "LDA": -1.7, "HSE06": -1.4}, "d15_pm_per_V": {"r²SCAN+rVV10": -2.2, "r²SCAN": -3.1, "PBEsol": -2.3, "LDA": -1.4, "HSE06": -3.4}, "d24_pm_per_V": {"r²SCAN+rVV10": 7.2, "r²SCAN": 7.4, "PBEsol": 8.3, "LDA": 8.0, "HSE06": 6.2}, "d33f_pm_per_V": {"r²SCAN+rVV10": -3.64, "r²SCAN": -3.3, "PBEsol": -3.59, "LDA": -3.86, "HSE06": -3.3}, "C11_C22_C33_GPa": {"r²SCAN+rVV10": [391, 404, 388], "r²SCAN": [363, 402, 391], "PBEsol": [373, 386, 372], "LDA": [413, 406, 385], "HSE06": [356, 408, 397]}, "C23_C13_C12_GPa": {"r²SCAN+rVV10": [132, 116, 153], "r²SCAN": [131, 106, 141], "PBEsol": [129, 114, 148], "LDA": [138, 131, 168], "HSE06": [131, 101, 137]}, "C44_C55_C66_GPa": {"r²SCAN+rVV10": [95, 95, 137], "r²SCAN": [93, 88, 131], "PBEsol": [88, 88, 129], "LDA": [94, 98, 139], "HSE06": [96, 87, 130]}, "Hill_bulk_and_shear_moduli_GPa": {"r²SCAN+rVV10": [220, 116], "r²SCAN": [212, 113], "PBEsol": [212, 109], "LDA": [230, 116], "HSE06": [210, 113]}, "gap_eV": {"r²SCAN+rVV10": 4.14, "r²SCAN": 4.15, "PBEsol": 3.65, "LDA": 3.64, "HSE06": 5.35}, "lattice_constants_A": {"r²SCAN+rVV10": [5.24, 5.026, 5.055], "r²SCAN": [5.258, 5.039, 5.071], "PBEsol": [5.237, 5.026, 5.053], "LDA": [5.19, 4.986, 5.008], "HSE06": [5.256, 5.042, 5.073]}, "what_explains_them_in_r²SCAN+rVV10": {"volume_per_cation_site_A3": 33.28, "density_g_per_cm3": 10.367, "by_element": {"Ta": {"coordination": 6.7, "bond_A": 2.049, "bader_charge_e": 3.04, "mean_born_charge_e": 6.19, "shift_against_O_pm_per_MV_per_cm": 0.64, "shift_against_O_pm_per_percent_of_strain": -0.98}, "Hf": {"coordination": 6.7, "bond_A": 2.131, "bader_charge_e": 2.73, "mean_born_charge_e": 5.22, "shift_against_O_pm_per_MV_per_cm": 0.7, "shift_against_O_pm_per_percent_of_strain": -1.03}, "Sr": {"coordination": 6.9, "bond_A": 2.376, "bader_charge_e": 1.59, "mean_born_charge_e": 2.64, "shift_against_O_pm_per_MV_per_cm": 0.72, "shift_against_O_pm_per_percent_of_strain": -2.02}, "O": {"coordination": 3.4, "bond_A": 2.125, "bader_charge_e": -1.36, "mean_born_charge_e": -2.6}}, "largest_shear_stress_that_the_held_shape_leaves_GPa": 0.4, "anions'_mean_polar_shift_A": 0.288, "effective_polar_frequency_per_cm": 305, "ions'_part_of_the_permittivity_33": {"linear": 17.2, "between fields of ±1 MV/cm": 17.2}, "with_the_ions_clamped": {"e33_C_per_m2": 0.62, "C33_GPa": 450}, "ions'_part_of_e33_C_per_m2": {"linear": -2.03, "between strains of ±0.5%": -2.03}}}, "tetragonal (P4₂/nmc)": {"mean_static_permittivity": {"r²SCAN+rVV10": 28.5, "r²SCAN": 29.3, "PBEsol": 30.7, "LDA": 29.1, "HSE06": 28.4}, "static_permittivity's_principal_values": {"r²SCAN+rVV10": [23.3, 29.8, 32.5], "r²SCAN": [23.7, 31.1, 33.2], "PBEsol": [25.3, 32.1, 34.7], "LDA": [24.0, 30.6, 32.6], "HSE06": [22.8, 29.8, 32.6]}, "mean_optical_permittivity": {"r²SCAN+rVV10": 4.8, "r²SCAN": 4.77, "PBEsol": 5.22, "LDA": 5.24, "HSE06": 4.47}, "Hill_bulk_and_shear_moduli_GPa": {"r²SCAN+rVV10": [236, 75]}, "gap_eV": {"r²SCAN+rVV10": 4.28, "r²SCAN": 4.3, "PBEsol": 3.77, "LDA": 3.75, "HSE06": 5.48}, "lattice_constants_A": {"r²SCAN+rVV10": [5.142, 5.088, 5.086], "r²SCAN": [5.16, 5.099, 5.097], "PBEsol": [5.137, 5.086, 5.083], "LDA": [5.088, 5.044, 5.041], "HSE06": [5.158, 5.098, 5.095]}, "share_of_Hf_and_Zr_with_eight_bonds_of_those_that_vacancies_allow": {"r²SCAN+rVV10": 0.34, "r²SCAN": 0.34, "PBEsol": 0.38, "LDA": 0.38, "HSE06": 0.34}, "what_explains_them_in_r²SCAN+rVV10": {"volume_per_cation_site_A3": 33.26, "density_g_per_cm3": 10.373, "by_element": {"Ta": {"coordination": 5.7, "bond_A": 1.981, "bader_charge_e": 3.03, "mean_born_charge_e": 6.28, "shift_against_O_pm_per_MV_per_cm": 1.31}, "Hf": {"coordination": 6.8, "bond_A": 2.139, "bader_charge_e": 2.74, "mean_born_charge_e": 5.27, "shift_against_O_pm_per_MV_per_cm": 1.04}, "Sr": {"coordination": 8.0, "bond_A": 2.43, "bader_charge_e": 1.59, "mean_born_charge_e": 2.58, "shift_against_O_pm_per_MV_per_cm": 0.95}, "O": {"coordination": 3.3, "bond_A": 2.131, "bader_charge_e": -1.36, "mean_born_charge_e": -2.62}}, "largest_shear_stress_that_the_held_shape_leaves_GPa": 1.0, "anions'_mean_tetragonal_shift_along_a_b_c_A": [0.24, 0.13, 0.0], "effective_polar_frequency_per_cm": 259, "ions'_part_of_the_permittivity_33": {"linear": 26.9, "between fields of ±1 MV/cm": 27.0}}}, "monoclinic (P2₁/c)": {"mean_static_permittivity": {"r²SCAN+rVV10": 18.1, "r²SCAN": 18.5, "PBEsol": 19.0, "LDA": 18.1, "HSE06": 17.8}, "static_permittivity's_principal_values": {"r²SCAN+rVV10": [14.6, 19.0, 20.6], "r²SCAN": [15.0, 19.3, 21.1], "PBEsol": [15.3, 19.8, 21.9], "LDA": [14.6, 18.9, 20.9], "HSE06": [14.7, 18.4, 20.2]}, "mean_optical_permittivity": {"r²SCAN+rVV10": 4.63, "r²SCAN": 4.59, "PBEsol": 5.0, "LDA": 5.04, "HSE06": 4.3}, "Hill_bulk_and_shear_moduli_GPa": {"r²SCAN+rVV10": [182, 101]}, "gap_eV": {"r²SCAN+rVV10": 4.15, "r²SCAN": 4.12, "PBEsol": 3.62, "LDA": 3.62, "HSE06": 5.26}, "lattice_constants_A": {"r²SCAN+rVV10": [5.259, 5.097, 5.194], "r²SCAN": [5.298, 5.122, 5.192], "PBEsol": [5.273, 5.105, 5.186], "LDA": [5.215, 5.056, 5.151], "HSE06": [5.308, 5.135, 5.183]}, "what_explains_them_in_r²SCAN+rVV10": {"angles_deg": [90.0, 90.0, 99.1], "volume_per_cation_site_A3": 34.37, "density_g_per_cm3": 10.04, "by_element": {"Ta": {"coordination": 6.7, "bond_A": 2.046, "bader_charge_e": 3.04, "mean_born_charge_e": 6.18, "shift_against_O_pm_per_MV_per_cm": 0.54}, "Hf": {"coordination": 6.7, "bond_A": 2.126, "bader_charge_e": 2.72, "mean_born_charge_e": 5.16, "shift_against_O_pm_per_MV_per_cm": 0.52}, "Sr": {"coordination": 6.8, "bond_A": 2.364, "bader_charge_e": 1.58, "mean_born_charge_e": 2.6, "shift_against_O_pm_per_MV_per_cm": 0.43}, "O": {"coordination": 3.4, "bond_A": 2.123, "bader_charge_e": -1.35, "mean_born_charge_e": -2.57}}, "largest_shear_stress_that_the_held_shape_leaves_GPa": 0.6, "effective_polar_frequency_per_cm": 339, "ions'_part_of_the_permittivity_33": {"linear": 14.2, "between fields of ±1 MV/cm": 14.2}}}}, "changes": {"from": "HfO2, stress-free", "the polar phase's mean static permittivity": {"r²SCAN+rVV10": 0.9, "r²SCAN": 1.0, "PBEsol": 0.9, "LDA": 0.7, "HSE06": 1.0, "methods_agree_on_the_sign": "yes"}, "the polar phase's e33, in C/m²": {"r²SCAN+rVV10": -0.01, "r²SCAN": -0.02, "PBEsol": 0.01, "LDA": -0.01, "HSE06": -0.01, "methods_agree_on_the_sign": "too close to tell"}, "the polar phase's d33 with its plane clamped, in pm/V": {"r²SCAN+rVV10": -0.22, "r²SCAN": -0.2, "PBEsol": -0.17, "LDA": -0.22, "HSE06": -0.19, "methods_agree_on_the_sign": "yes"}, "the tetragonal phase's mean static permittivity": {"r²SCAN+rVV10": -51.1, "r²SCAN": -92.8, "PBEsol": -54.7, "LDA": -27.1, "HSE06": -52.9, "methods_agree_on_the_sign": "yes"}, "the monoclinic phase's mean static permittivity": {"r²SCAN+rVV10": 0.8, "r²SCAN": 0.9, "PBEsol": 0.8, "LDA": 0.6, "HSE06": 0.8, "methods_agree_on_the_sign": "yes"}}, "r²SCAN+rVV10_structure_of_the_polar_phase": {"cell_A": [[10.481, 0.0, 0.0], [0.0, 10.053, 0.0], [0.0, 0.0, 10.109]], "fractional_positions": {"Ta": "0.9826 0.9917 0.9989; 0.4835 0.4870 0.5020", "Hf": "0.9842 0.9894 0.5002; 0.0177 0.7590 0.7511; 0.0198 0.7563 0.2486; 0.9841 0.4910 0.0001; 0.9840 0.4890 0.4978; 0.0151 0.2611 0.7513; 0.0140 0.2596 0.2508; 0.7643 0.9895 0.7494; 0.7670 0.9923 0.2497; 0.7317 0.7595 0.0008; 0.7349 0.7582 0.4950; 0.7683 0.4931 0.2504; 0.7357 0.2611 0.9966; 0.7352 0.2568 0.5011; 0.4832 0.9938 0.0037; 0.4842 0.9885 0.4999; 0.5146 0.7639 0.7559; 0.5163 0.7573 0.2500; 0.4844 0.4902 0.0001; 0.5152 0.2555 0.7486; 0.5187 0.2587 0.2491; 0.2660 0.9933 0.7497; 0.2669 0.9918 0.2510; 0.2352 0.7583 0.0014; 0.2343 0.7582 0.5011; 0.2654 0.4934 0.7504; 0.2668 0.4895 0.2502; 0.2355 0.2594 0.9970; 0.2316 0.2565 0.5004", "Sr": "0.7596 0.4970 0.7477", "O": "0.8678 0.8610 0.8796; 0.8831 0.8513 0.6252; 0.8678 0.8533 0.3717; 0.8914 0.8624 0.1224; 0.9482 0.5990 0.8321; 0.8216 0.5905 0.5361; 0.9424 0.5837 0.3072; 0.8165 0.5913 0.0686; 0.8817 0.3417 0.8835; 0.8887 0.3447 0.6156; 0.8667 0.3528 0.3720; 0.8823 0.3542 0.1268; 0.9387 0.0834 0.8234; 0.8166 0.0848 0.5674; 0.9348 0.0884 0.3183; 0.8198 0.0857 0.0632; 0.6148 0.9119 0.8767; 0.6312 0.8878 0.6254; 0.6174 0.8960 0.3744; 0.6339 0.8944 0.1270; 0.6770 0.6871 0.8275; 0.5657 0.6474 0.5661; 0.6856 0.6652 0.3115; 0.5635 0.6608 0.0705; 0.6048 0.3792 0.8832; 0.6149 0.3870 0.6105; 0.6141 0.3996 0.3742; 0.6357 0.3960 0.1261; 0.6896 0.1641 0.8116; 0.5696 0.1515 0.5707; 0.6861 0.1620 0.3189; 0.5707 0.1581 0.0733; 0.3671 0.8579 0.8762; 0.3819 0.8536 0.6241; 0.3676 0.8538 0.3748; 0.3821 0.8555 0.1259; 0.4366 0.5883 0.8184; 0.3221 0.5849 0.5632; 0.4382 0.5854 0.3258; 0.3167 0.5893 0.0723; 0.3626 0.3566 0.8733; 0.3824 0.3578 0.6228; 0.3694 0.3559 0.3780; 0.3849 0.3545 0.1253; 0.4310 0.0920 0.8233; 0.3189 0.0908 0.5718; 0.4340 0.0899 0.3197; 0.3152 0.0919 0.0715; 0.1133 0.8988 0.8798; 0.1344 0.8955 0.6256; 0.1188 0.8928 0.3754; 0.1314 0.9000 0.1225; 0.1930 0.6686 0.8165; 0.0712 0.6570 0.5720; 0.1881 0.6602 0.3194; 0.0720 0.6604 0.0715; 0.1208 0.3993 0.8744; 0.1346 0.3927 0.6254; 0.1184 0.3932 0.3739; 0.1344 0.3883 0.1249; 0.1835 0.1613 0.8186; 0.0687 0.1558 0.5686; 0.1834 0.1603 0.3181; 0.0619 0.1521 0.0635"}}, "notes_on_the_results": {"doubts": ["In every method the tetragonal cell has distorted with the cell's own period, and only 34 to 38% of the Hf and Zr that could have eight bonds keep them. That can halve its permittivity."]}, "run_times": ["one phase's search with PET-MAD, and its r²SCAN+rVV10 relaxations in our DFT code, 6 runs (96 atoms): 172 to 1,147 s each on 8 vCPUs (AMD EPYC, Intel Xeon).", "r²SCAN+rVV10 relaxations and responses to fields and strains, for 3 phases, in our DFT code (96 atoms): 4,099 s on 16 vCPUs (Intel Xeon).", "the phases relaxed again in r²SCAN, in our DFT code, with steps from PET-MAD (96 atoms): 194 s on 8 vCPUs (AMD EPYC).", "r²SCAN relaxations and responses to fields and strains, for 3 phases, in our DFT code (96 atoms): 1,623 s on 16 vCPUs (AMD EPYC).", "the phases relaxed again in PBEsol, in our DFT code, with steps from PET-MAD (96 atoms): 129 s on 8 vCPUs (AMD EPYC).", "PBEsol relaxations and responses to fields and strains, for 3 phases, in our DFT code (96 atoms): 2,723 s on 16 vCPUs (Intel Xeon).", "the phases relaxed again in LDA, in our DFT code, with steps from PET-MAD (96 atoms): 189 s on 8 vCPUs (Intel Xeon).", "LDA relaxations and responses to fields and strains, for 3 phases, in our DFT code (96 atoms): 2,019 s on 16 vCPUs (Intel Xeon).", "HSE06 relaxations and responses to fields and strains, for 3 phases, in our DFT code (96 atoms): 525 s on one H100."]}